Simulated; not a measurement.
{"formula": "Zr8VSn2", "space_group": "Immm", "property": "magnetic ordering temperature, exchange couplings and magnons", "method": {"name": "r²SCAN linear response, with a classical Monte Carlo", "program": "The DFT code and UppASD 6.0.2"}, "notes": ["The spins are turned slightly, with all the electrons free to relax, and the energy is mapped on E = −Σ J e·e over pairs of unit vectors, so a positive J favours parallel spins.", "The model leaves out anisotropy, which can hold a collinear order against a small gain.", "The Curie–Weiss temperature is much rougher than an ordering temperature, and can have the wrong sign where couplings compete.", "A coupling's neighbours are the number of such pairs that an atom of its first site has, on average.", "An element's sites are numbered as they come in the structure.", "The values leave out spin–orbit coupling.", "The remaining notes are on the crystal's structure and ground state.", "r²SCAN can give a metal moments that are too large, or that the real one lacks, and can choose the wrong order."], "caution": "Some of these results are doubtful; see the notes after them.", "values": {"curie_temperature_K": null, "mean_field_temperature_K": null, "curie_weiss_temperature_K": 296, "model_keeps_the_order": false, "magnon_bandwidth_meV": null, "mean_spins_by_hirshfeld_partitioning_μB": {"V": 1.53}, "chief_couplings": [{"pair": "V–V", "distance_Å": 5.12, "neighbours": 2, "J_meV": 30.5}, {"pair": "V–V", "distance_Å": 6.72, "neighbours": 2, "J_meV": 8.7}, {"pair": "V–V", "distance_Å": 8.24, "neighbours": 8, "J_meV": -0.6}, {"pair": "V–V", "distance_Å": 8.45, "neighbours": 4, "J_meV": 1.3}, {"pair": "V–V", "distance_Å": 10.24, "neighbours": 2, "J_meV": 1.9}, {"pair": "V–V", "distance_Å": 12.58, "neighbours": 8, "J_meV": -0.8}]}, "structure": {"cell": {"a": 5.121, "b": 6.72, "c": 14.158}, "sites": [["Zr", "4g", 0, 0.2597, 0], ["Zr", "4i", 0, 0, 0.1736], ["Zr", "8l", 0, 0.2268, 0.3676], ["V", "2b", 0, 0.5, 0.5], ["Sn", "4j", 0.5, 0, 0.3109]], "relaxed_in": "r²SCAN", "starting_structure": "a calculated one from the Alexandria database"}, "ground_state": {"method": "r²SCAN", "program": "dft", "energy_above_hull_meV_per_atom": 91, "magnetic_order": "ferrimagnetic"}, "notes_on_the_results": {"notes": ["In this calculation it is a metal. The moments on Zr1 (0.43 μB) and Zr2 (0.49 μB) count as induced, and not as spins. Induced moments are by Hirshfeld's partitioning. The spins of V are given the atoms' own moments, by Hirshfeld's partitioning, since the DFT code's figure for the moment that turns with each is much smaller, or of the other sign. The magnons depend on that choice, and are rough.", "All of one atom's couplings add up to: V +76.5 meV. The model fades them out between 12 and 24 Å, and each sum is of the faded ones, though the chief couplings are given whole.", "Cooled in UppASD, the model ends in another collinear order, 11 meV per spin below this order. That gain is 23.0% of the cooled state's energy. In that state the V–V pairs at 8.24 Å that are parallel in this order have a mean cosine of −1.00, and the V–V pairs at 12.58 Å that are parallel in this order have a mean cosine of −1.00.", "In a classical Monte Carlo (UppASD) the cooled state orders at 263 K, against 385 K in mean field. Since that state isn't the collinear order that was calculated, neither of its temperatures is given as a value. Couplings from small turns may not hold so far from the calculated order, so they suggest only that turning some spins would lower it.", "The response is on a k-mesh of 384 points, with a smearing of 0.1 eV.", "A metal's distant couplings converge slowly. In our test on 142 metals of up to 16 atoms, by the force theorem, a k-mesh 1.5 times as fine, with the couplings faded out by 36 Å, changed the mean-field temperature by a median 1%. It changed those stiffnesses and magnon speeds that we would give as values by a median 3%, and one in ten by over 14%, and it reversed the order's stability against small turns in 9 of the metals."]}, "run_times": {"this_property": ["r²SCAN single point (11 atoms, 64 k-points, spin-polarised, light settings): 22 s on 4 vCPUs (Intel Xeon).", "r²SCAN single point with exchange couplings (11 atoms, 384 k-points, spin-polarised): 21 min on 8 vCPUs (Intel Xeon).", "UppASD, classical Heisenberg Monte Carlo temperature scan with the model's ground state (1 spin and 112 couplings per cell, supercells of some thousands of spins): 4.2 min on 2 vCPUs (AMD EPYC).", "Together these used 2.9 vCPU-hours."]}}